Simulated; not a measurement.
{"formula": "CaMgCrO4F", "space_group": "C2/c", "property": "lattice thermal conductivity", "of": {"temperature_K": 300}, "method": {"name": "harmonic phonons by finite displacements in r²SCAN+U", "program": "Our DFT code for the forces and phonopy 4.13 for the interpolation, with our own scripts for the force constants and sums", "known_error": "In our tests of r²SCAN, 11 of 136 crystals with a measured structure had an imaginary mode, and in 7 crystals whose lowest mode was at 20i to 73i cm⁻¹, VASP's lay within 9 cm⁻¹ of it."}, "notes": ["Wavevectors q are in the reciprocal axes of the conventional cell. After ≡ comes the shortest equivalent one.", "The remaining notes are on the crystal's structure and ground state.", "r²SCAN+U can choose the wrong magnetic order, or give one to a crystal that really has none."], "caution": "The crystal's structure or ground state is in some doubt; see the notes after the results.", "structure": {"cell": {"a": 6.661, "b": 8.969, "c": 7.075, "beta": 112.92}, "sites": [["Ca", "4e", 0, 0.3323, 0.25], ["Mg", "4a", 0, 0, 0], ["Cr", "4e", 0, 0.6777, 0.25], ["O", "8f", 0.1128, 0.212, 0.6205], ["O", "8f", 0.1742, 0.441, 0.922], ["F", "4e", 0, 0.0813, 0.25]], "relaxed_in": "r²SCAN+U (U = 1 eV on Cr)", "starting_structure": "a calculated one from the Open Quantum Materials Database"}, "values": {"conductivity_W_per_m_K": null}, "ground_state": {"method": "r²SCAN+U", "program": "our DFT code", "energy_above_hull_meV_per_atom": 51, "magnetic_order": "antiferromagnetic", "kind_of_order_is_decided_in_this_method": false}, "notes_on_the_results": {"notes": ["No conductivity was calculated, since the Boltzmann equation needs every phonon to be real.", "There are imaginary modes at 1 of the 6 wavevectors that were calculated. The lowest calculated mode is 18i cm⁻¹ at the zone-boundary point q = (1, 0, 0) ≡ (0, 1, 0). It has 83% of its kinetic energy on Ca and 10% on O, and moves the atoms mostly along c. Ca moves furthest. So the crystal would probably distort at 0 K, unless zero-point motion prevents it. Heat can make such a structure stable, which harmonic phonons can't show. The interpolation between the waves goes down to 42i cm⁻¹, which may be its own error.", "The remaining notes are on the crystal's structure and ground state.", "The magnetic order is undecided, since the lowest states are too close to rank with confidence.", "The gap depends on the order: in r²SCAN+U and on the same k-points, another state, with a net moment of 1.0 μB per formula unit, has a gap that is 0.27 eV narrower.", "In our tests on oxides of tetravalent or pentavalent Cr, so narrow a gap in r²SCAN with a U was typically a quarter of HSE06's. So it may be several times too narrow, though the only one that we could set against measurement was too wide."]}, "run_times": {"this_property": ["Our DFT code, r²SCAN+U single point, 121 runs (spin-polarised): from 41 s (16 atoms, 320 k-points) to 7.1 min (32 atoms, 160 k-points) on 16 vCPUs, summing to 4.2 h.", "Our DFT code, PBEsol+U single point, 4 runs (16 atoms, spin-polarised): from 11 s (30 k-points, light settings) to 15 s (48 k-points) on 4 vCPUs (AMD EPYC), summing to 50 s.", "Our DFT code, PBEsol+U single point, 2 runs (16 atoms, spin-polarised): 19 s (240 k-points) and 21 s (245 k-points) on 16 vCPUs (AMD EPYC).", "Our DFT code, PBEsol+U search for the lowest filling of the orbitals, 2 runs (16 atoms, 18 k-points, spin-polarised, light settings): 11 to 36 s each on 4 vCPUs (AMD EPYC).", "Our DFT code, PBEsol+U relaxation (16 atoms, 100 k-points, spin-polarised, 6 steps): 19 s on 16 vCPUs (AMD EPYC).", "Our DFT code, PBEsol+U single point with band energies, 2 runs (16 atoms, 245 k-points, spin-polarised): 20 s (bands at 31 k-points) and 42 s (bands at 189 k-points) on 16 vCPUs (AMD EPYC).", "Our DFT code, PBEsol+U DFPT permittivity and Born charges with their ground state (16 atoms, 245 k-points, further k-points of its own for the field's response, spin-polarised): 77 s on 16 vCPUs (AMD EPYC).", "phonopy, phonon spectrum and thermal properties from given force constants (16 atoms): 5 s on 4 vCPUs (AMD EPYC).", "phonopy, phonon density of states from given force constants (16 atoms): 3 s on 4 vCPUs (AMD EPYC).", "Together these used 68 vCPU-hours."]}}